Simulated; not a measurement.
{"material": "I-42m Zr₃GeO₈(001) on Fm-3m TaN(100)", "what": "A dielectric film's permittivity, and the inverse capacitance of its ideal interface, calculated in r²SCAN+rVV10", "check_against_measurements": "The interface capacitance from this method failed its check against measurements, so it is only an ideal, abrupt interface's and shouldn't be taken for a real device's. On six measured capacitors it did worse than guessing, being about 60 m²/F too low for two of amorphous Al₂O₃, for which sapphire stood in, and from 7 too low to 9 too high for the others. The permittivities were far better than guessing, but also missed the bars that were set beforehand: the static one through a few crystals with soft modes, and the electronic one narrowly.", "cell": {"method": "Both lattices are from r²SCAN+rVV10 in VASP, and the electrode is strained to fit the film. This is the pair's smallest fit, whose faces needn't be those that would grow. The learned potential PET-MAD, with D3's dispersion, relaxed 32 placings and chose the endings and how the two lie. r²SCAN+rVV10 in our DFT code then relaxed the stack to 0.01 eV/Å, within any symmetry that it nearly had, and with the electrode's last 3 Å held where that potential left it. The DFT runs have no spin. It wasn't searched for unstable modes, and nothing tests whether the two would react.", "film": {"bulk_lattice_lengths_A": [5.009, 5.009, 10.454], "atoms": 120, "thickness_between_outer_atoms_A": 25.8, "plane_at_the_interface_before_relaxing": "4 O"}, "electrode": {"bulk_lattice_lengths_A": [4.389, 4.389, 4.389], "atoms": 50, "thickness_between_outer_atoms_A": 9.4, "plane_at_the_interface_before_relaxing": "5 Ta and 5 N", "strain_in_the_plane": "+2.1% and +2.1%"}, "shortest_distance_across": "1.92 Å, from the electrode's Ta to the film's O"}, "definitions": "The permittivity is along the film's normal. For a film of thickness t, 1/C per area is t/(ε ε₀) plus this one interface's inverse capacitance, and a capacitor's other interface adds its own. t counts from where the film would begin if all its atoms had the density of its middle, and each Å by which that plane is moved into the film adds 11.29/ε m²/F. A negative value only means that the film acts thinner than t. The added oxide thickness is the same quantity in Å of SiO₂. The electrode's imperfect screening is included. A small part of that, the Fermi level's rise within its bands, was worked out from its levels outside the program. Here t counts from 1.26 Å above the electrode's highest atom. Our DFT code's own output counts t from the input's dielectric_boundary, midway between the two sides, and lacks that small part, so it prints another value.", "with_relaxed_ions": {"method": "r²SCAN+rVV10, on 4×4 k-points with 0.15 eV of Gaussian smearing. A charged sheet over the film draws in 3×10¹² electrons per cm², and the values come from a straight line through the potential's change in the film. The ions relax in its field, at 0 K, with the film free along its normal and in shear but clamped in its plane. Constant forces cancel those that the first relaxation left.", "program": "Our DFT code (PAW, 500 eV)", "known_error": "The permittivity was a median of 4% from measurements at room temperature, on 39 crystals, but four of the five measured above 30 came out 18 to 110% too high. The inverse capacitance failed its check, and in trials on about 40 stacks a thicker film, a tighter relaxation or an electrode's finer k-mesh moved it by up to 0.8 m²/F, but for one that then fell into another structure.", "errors_from_the_lines_bend_and_any_leak_alone": {"permittivity": 0.1, "inverse_capacitance_m2_per_F": 0.09}, "static_permittivity": 15.7, "inverse_interface_capacitance_m2_per_F": 0.0, "added_oxide_thickness_A": 0.0}, "with_frozen_ions": {"method": "r²SCAN+rVV10, on 4×4 k-points with 0.15 eV of Gaussian smearing. A charged sheet over the film draws in 3×10¹² electrons per cm², and the values come from a straight line through the potential's change in the film. The ions are frozen.", "program": "Our DFT code (PAW, 500 eV)", "known_error": "The permittivity was 5% too high on average, against 36 measured crystals. This inverse capacitance wasn't compared with measurements. A k-mesh twice as fine moved it by up to 0.3 m²/F on ten electrodes. VASP repeated it within 0.5 on five of the six stacks that had a value in both codes.", "errors_from_the_lines_bend_and_any_leak_alone": {"permittivity": 0.006, "inverse_capacitance_m2_per_F": 0.04}, "electronic_permittivity": 4.56, "inverse_interface_capacitance_m2_per_F": 0.3, "added_oxide_thickness_A": 0.1}, "bulk_crystal": {"method": "The dielectric response of the film's bulk crystal in r²SCAN+rVV10, along the film's normal, at 0 K and in a fixed cell", "program": "our DFT code", "known_error": "Against measurements, the electronic value was 5% too high on average (41 crystals). The static one was a median of 5% off (43), but up to 60% too high where a mode is soft, and over three times too high in rutile.", "pressure_at_this_lattice_GPa": -0.3, "static_permittivity": 15.7, "electronic_permittivity": 4.56}, "structure": {"about": "As relaxed above. The first 120 atoms are the film's.", "cell_in_the_plane_A": [[5.009, 5.009], [-5.009, 5.009]], "symbols": "O O Zr Zr O O O O Zr Ge O O O O Zr Zr O O O O Zr Ge O O O O Zr Zr O O O O Zr Ge O O O O Zr Zr O O O O Zr Ge O O O O Zr Zr O O O O Zr Ge O O O O Zr Zr O O O O Zr Ge O O O O Zr Zr O O O O Zr Ge O O O O Zr Zr O O O O Zr Ge O O O O Zr Zr O O O O Zr Ge O O O O Zr Zr O O O O Zr Ge O O Ta N Ta N Ta N Ta N Ta N Ta N Ta N Ta N Ta N Ta N Ta N Ta N Ta N Ta N Ta N Ta N Ta N Ta N Ta N Ta N Ta N Ta N Ta N Ta N Ta N", "positions_A": "3.40 3.95 42.46; 1.60 1.25 42.46; 2.32 5.39 41.53; -0.29 7.79 41.53; 1.01 4.13 40.65; -1.01 6.08 40.65; 3.61 3.63 39.76; -3.62 6.58 39.76; 0.00 0.10 38.91; 2.50 2.60 38.85; -1.44 6.51 37.96; 1.43 3.70 37.96; 0.99 1.08 37.21; 4.02 4.13 37.21; 0.00 2.59 36.27; -2.50 5.11 36.27; -1.52 6.63 35.33; 1.52 3.58 35.33; 1.06 1.16 34.59; 3.94 4.04 34.59; 2.50 2.60 33.66; 0.00 0.10 33.66; 1.06 4.04 32.72; -1.07 6.17 32.72; 3.49 3.58 31.99; 1.52 1.62 31.99; -2.51 5.11 31.04; 0.00 2.60 31.04; 0.98 4.12 30.09; -0.99 6.09 30.09; 3.57 3.67 29.36; 1.44 1.54 29.36; 0.00 0.10 28.43; 2.50 2.60 28.43; -1.44 6.55 27.49; 1.44 3.67 27.49; 0.99 1.09 26.78; 4.03 4.12 26.76; 0.01 2.60 25.80; -2.52 5.11 25.83; -1.52 6.59 24.84; 1.53 3.60 24.84; 1.05 1.19 24.17; 3.98 3.98 24.14; 2.52 2.60 23.18; 0.01 0.09 23.24; 1.10 4.09 22.22; -1.11 6.09 22.24; -1.47 8.52 21.48; 1.44 1.64 21.58; -2.64 5.07 20.70; 0.07 2.65 20.41; 1.43 3.88 19.57; -1.08 5.85 19.58; -1.10 8.22 18.71; -3.45 6.20 18.95; -0.09 9.92 18.21; -1.99 6.81 18.06; -0.70 6.05 17.02; 1.94 2.74 16.94; -1.16 3.50 42.46; 1.15 6.71 42.46; -2.33 4.82 41.53; 0.28 2.42 41.53; -4.04 4.10 40.65; -0.98 1.11 40.65; -1.48 3.71 39.76; 1.47 6.50 39.76; 0.00 5.11 38.91; -2.51 2.60 38.85; -1.41 1.53 37.96; 1.41 8.68 37.96; 0.98 6.10 37.21; -0.98 4.12 37.21; 0.00 7.62 36.27; 2.49 5.10 36.27; -1.53 1.62 35.33; -3.49 3.58 35.33; 1.07 6.17 34.59; -1.07 4.04 34.58; -2.51 2.60 33.66; 0.00 5.11 33.65; -3.94 4.04 32.73; -1.07 1.16 32.73; -1.52 3.58 31.99; 1.52 6.62 31.99; 2.50 5.11 31.04; 0.00 7.61 31.04; 0.98 9.13 30.10; 4.02 6.09 30.10; -1.44 3.67 29.36; 1.43 6.54 29.37; 0.00 5.11 28.43; -2.51 2.60 28.43; 3.57 6.54 27.51; 1.44 8.69 27.51; 0.98 6.09 26.77; -0.97 4.13 26.74; -0.01 7.61 25.81; 2.50 5.10 25.83; -1.53 1.61 24.90; -3.47 3.57 24.89; 1.05 6.18 24.15; -1.04 3.99 24.08; -2.49 2.59 23.21; 0.01 5.11 23.20; -3.84 4.11 22.33; 3.84 6.08 22.36; -1.50 3.48 21.37; 1.46 6.64 21.62; 2.50 5.17 20.73; -0.05 7.39 20.48; 1.10 8.87 19.65; 4.08 5.97 19.77; -0.67 3.16 18.40; 1.50 6.31 18.97; 0.78 4.58 17.72; 2.58 7.40 17.74; 3.01 5.48 17.06; -3.96 4.64 16.70; 1.66 2.54 6.34; -2.34 5.55 6.00; -2.32 5.58 8.25; 1.68 2.59 8.44; 1.77 2.45 10.61; -2.40 5.39 10.43; -2.19 5.81 12.60; 1.59 2.62 12.72; 1.91 2.68 14.89; -2.25 5.60 14.74; -0.34 6.55 6.34; 0.66 4.55 6.00; 0.68 4.58 8.25; -0.32 6.59 8.44; -0.50 6.58 10.65; 0.66 4.57 10.64; 0.73 4.58 13.03; -0.11 6.58 12.79; -0.26 6.34 14.93; 0.63 4.41 15.41; -4.35 4.54 6.34; 1.67 7.55 6.00; 1.68 7.59 8.25; -4.33 4.59 8.44; -4.37 4.40 10.66; 1.55 7.49 10.45; 1.86 7.54 12.68; -4.28 4.62 12.73; -4.36 4.55 14.82; 1.74 7.53 14.87; -1.34 3.54 6.34; -0.34 1.54 6.00; -0.32 1.58 8.25; -1.32 3.59 8.44; -1.37 3.44 10.60; -0.18 1.52 10.49; -0.42 1.68 12.73; -1.31 3.78 12.69; -1.24 3.41 14.75; -0.27 1.48 14.88; 2.67 5.55 6.34; -1.34 8.55 6.00; -1.32 8.59 8.25; 2.69 5.59 8.44; 2.79 5.75 10.65; 3.58 3.66 10.45; -1.27 8.49 12.68; 2.70 5.45 12.78; 2.64 5.49 14.96; -1.17 8.53 14.92"}, "notes_on_the_results": {"warnings": ["At the interface, 1 O of the film's atoms lost at least half of their bonds within it."]}, "run_times": ["structure search with the learned potential PET-MAD and D3 (170 atoms): 386 s on 16 vCPUs (Intel Xeon).", "r²SCAN+rVV10 relaxation of the stack in our DFT code (170 atoms): 1,090 s on 32 vCPUs (AMD EPYC).", "r²SCAN+rVV10 gating of the stack with frozen ions in our DFT code (170 atoms): 838 s on 32 vCPUs (AMD EPYC).", "r²SCAN+rVV10 gating of the stack with relaxed ions in our DFT code (170 atoms): 3,429 s on 60 vCPUs (Intel Xeon).", "r²SCAN+rVV10 dielectric response of the bulk crystal in our DFT code (12 atoms): 71 s on 16 vCPUs (AMD EPYC)."]}